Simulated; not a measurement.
{"molecule": "MoCl3(NMe2)", "what": "How trichloro(dimethylamido)molybdenum ionises, takes up an electron and breaks into ions, in the gas", "formula": "C2H6Cl3MoN", "ligands": {"NMe2": "dimethylamido"}, "about": "Each species is calculated as one molecule in vacuum, in its lowest form found. Molecules are chosen to fill series, and some have never been made.", "series": ["The ions of MCl3(NMe2), in the gas", "The ions of MoCl3X, in the gas", "The ions of MoClₙ(NMe2), in the gas", "The ions of MoCl₄₋ₙ(NMe2)ₙ, in the gas", "Ions by the loss of Cl from MCl3(NMe2), in the gas", "Ions by the loss of Cl from MoCl3X, in the gas", "Ions by the loss of Cl from MoClₙ(NMe2), in the gas", "Ions by the loss of NMe2 from MCl3(NMe2), in the gas", "Ions by the loss of X from MoCl3X, in the gas", "Ions by the loss of NMe2 from MoClₙ(NMe2), in the gas"], "method": {"program": "PySCF 2.15.1, with density fitting. Our own code converges most of its orbitals, by direct minimisation, moves the atoms, and does some of its sums in a faster order.", "structures": "Relaxed in ωB97X-D3(BJ) and def2-TZVP (def2-SVP on C and H past 12 atoms), with core potentials beyond Kr, and with diffuse s and p functions for an anion. Differences of its forces gave the harmonic vibrations. Hirshfeld's charges and spins rest on spherical, spin-restricted Hartree–Fock atoms in their ground configurations, with fractional fillings.", "search": "A neutral's shapes, conformers and spins were searched with the learned potential OrbMol-v2, and then with DFT. Each ion was relaxed in its likely spins, first in def2-SVP, from the neutral's structure, from forms that the potential proposed and, with up to 8 atoms, from stretched and bent ones. NMe2⁺ also started with a hydrogen moved on to the radical's N, O or S. An ion is given in the lowest form that any start reached, even if its bonds changed. Other isomers weren't searched for, and may lie lower.", "energies": "Differences of single points on those structures, with all electrons and scalar relativity (X2C), in x2c-TZVPPall with diffuse s, p and d functions (on H, x2c-TZVPall with a diffuse s). Each electronic state is the lowest found in ωB97X-D3(BJ), and the other methods start from it. Open shells are unrestricted, and so is a singlet where that was found to lower it. The main method is ωB97M-V, whose VV10 term is added after convergence, and B2GP-PLYP is a double hybrid. Each species has the spin that is lowest in ωB97M-V, unless all three other functionals put another lower. PBE0, and r²SCAN more so, tend to spread a hole or an extra electron too widely, which makes such ions too stable. An anion counts only if it holds its electron, in ωB97M-V and at its own structure, since the energy of one that doesn't depends on the basis.", "CCSD(T)": "On BHandHLYP's determinant of the same state, in x2c-QZVPPall with diffuse s to f functions (on H, x2c-TZVPPall with diffuse s and p). The empty orbitals are cut to the natural ones with fillings over about 10⁻⁴, and MP2 adds the rest. The valence is correlated, with the outer core of groups 1 to 12 and the filled d shell of groups 13 and 14. It isn't extrapolated to a complete basis.", "shared_terms": "Every method's value includes the same spin–orbit shift, from two-component X2C with Boettger's screening, in a split-valence basis, with 30% exact and 70% non-collinear Slater exchange, whose spin part is scaled where a transition metal's spin would otherwise change. In tests that scaling itself lowered a state by up to 0.14 eV (2% of an ionisation energy), and which states had it isn't recorded. The shift can also miss much of a degenerate level's lowering, which matters most in small radicals of heavy metals. Adiabatic values and thresholds are for 0 K, with the same unscaled zero-point energies. Vertical ones have none. An affinity is positive where the anion lies below the neutral.", "neutrals_whose_search_was_refined_in_PBE0-D3(BJ)_in_dft": ["MoCl3(NMe2)", "MoCl3", "NMe2"]}, "checks_against_measurements": ["On 24 measured vertical ionisation energies of transition metals' compounds (d⁰ and d¹⁰ halides and oxides, metallocenes and two carbonyls), ωB97M-V is off by a mean of 0.22 eV (2.3%), which passes the limit of 5% that was set beforehand, as do its trends. It had no case like this one, so this counts as unchecked.", "On 23 measured adiabatic ionisation energies of transition metals' compounds (small oxides, carbonyls, Cp compounds and three monofluorides), ωB97M-V is off by a mean of 0.22 eV (2.9%), which passes the limit of 5% that was set beforehand, as do its trends. It had no case like this one, so this counts as unchecked.", "On 36 measured adiabatic electron affinities of transition metals' compounds (mostly oxides and carbonyls, with only two halides), ωB97M-V is off by a mean of 0.20 eV (9.8%), which passes the limit of 12% that was set beforehand, as do its trends. It had no case like this one, so this counts as unchecked.", "On 14 measured vertical detachment energies (two thirds of them of metal halides' closed-shell anions), ωB97M-V is off by a mean of 0.13 eV (2.7%), but that is too few to judge. It gave no value for 1 more. Its mean signed error is -2.0%, and its largest is 0.22 eV. Its differences between related molecules are 17% off, and 5 of the 5 that are clearly not zero have the right sign. The other methods' mean errors are PBE0-D3(BJ) 11.1% on 14, r²SCAN-D4 15.0% on 14, B2GP-PLYP-D3(BJ) 5.4% on 14, CCSD(T) 1.2% on 14.", "On 16 measured thresholds of dissociative ionisation (of halomethanes, three hydrides and three carbonyls), ωB97M-V is off by a mean of 0.25 eV (2.1%), which passes the limit of 3% that was set beforehand, as do its trends. It had no case like this one, so this counts as unchecked.", "Vertical affinities and the other thresholds have no check of their own."], "check_of_the_search": "120 of these molecules, of up to 25 atoms, were drawn at random and calculated again from other starts, with twice the search. Of 63 main-group ones, 59 kept their ionisation energies and adiabatic affinity within 0.05 eV (about 0.5% of an ionisation energy), and in 1 a value changed by over 0.2 eV or only one search found the ion. Of 57 with a transition metal, 54 kept their ionisation energies and adiabatic affinity within 0.05 eV (about 0.5% of an ionisation energy), and in none a value changed by over 0.2 eV or only one search found the ion.", "check_in_a_second_code": "Psi4 1.11 repeated ωB97M-V's single points for 56 small molecules drawn at random, from its own first guess and with no search for the electronic state. Of 99 adiabatic ionisation energies and affinities, 88 agree within 0.02 eV (about 0.2% of an ionisation energy, or 1% of an affinity), and 9 differ by over 0.1 eV. In 8 of those Psi4's total energies are the higher, as they would be if it stopped in a higher state. The median difference is 0.3 meV. ", "doubts": ["Some of these results are doubtful; see the notes after them."], "ionisation": {"vertical_ionisation_energy": {"eV": {"ωB97M-V": 7.96, "PBE0-D3(BJ)": 7.75, "r²SCAN-D4": 7.48, "B2GP-PLYP-D3(BJ)": 7.92, "CCSD(T)": 7.72}, "agreement": "They agree on its sign, and span 0.48 eV (6% of ωB97M-V's).", "of_which_eV": {"spin–orbit": 0.0}}, "adiabatic_ionisation_energy": {"eV": {"ωB97M-V": 7.64, "PBE0-D3(BJ)": 7.44, "r²SCAN-D4": 7.25, "B2GP-PLYP-D3(BJ)": 7.48, "CCSD(T)": 7.45}, "agreement": "They agree on its sign, and span 0.39 eV (5% of ωB97M-V's).", "of_which_eV": {"zero-point": 0.03, "spin–orbit": 0.0}}, "the_ion's_relaxation_from_the_neutral's_structure_in_ωB97M-V_eV": -0.35, "the_orbital_that_is_emptied_in_ωB97M-V": {"percent_on": {"Mo 4d": 58, "Cl 3p": 30, "N 2p": 7}, "rms_radius_Å": 1.8, "without_that_electron_it_is_a": "doublet"}}, "attachment": {"vertical_electron_affinity": {"eV": {"ωB97M-V": 1.46, "PBE0-D3(BJ)": 1.22, "r²SCAN-D4": 1.0, "B2GP-PLYP-D3(BJ)": 1.18, "CCSD(T)": 1.3}, "agreement": "They agree on its sign, and span 0.46 eV (32% of ωB97M-V's).", "of_which_eV": {"spin–orbit": 0.02}}, "adiabatic_electron_affinity": {"eV": {"ωB97M-V": 2.27, "PBE0-D3(BJ)": 2.07, "r²SCAN-D4": 1.94, "B2GP-PLYP-D3(BJ)": 2.0, "CCSD(T)": 2.19}, "agreement": "They agree on its sign, and span 0.33 eV (15% of ωB97M-V's).", "of_which_eV": {"zero-point": 0.03, "spin–orbit": 0.0}}, "anion's_vertical_detachment_energy": {"eV": {"ωB97M-V": 3.18, "PBE0-D3(BJ)": 2.98, "r²SCAN-D4": 2.74, "B2GP-PLYP-D3(BJ)": 2.91, "CCSD(T)": 2.99}, "agreement": "They agree on its sign, and span 0.44 eV (14% of ωB97M-V's).", "of_which_eV": {"spin–orbit": -0.01}}, "the_ion's_relaxation_from_the_neutral's_structure_in_ωB97M-V_eV": -0.8, "the_extra_electron's_orbital_in_the_relaxed_anion_in_ωB97M-V": {"percent_on": {"Mo 4d": 70, "Cl 3p": 25}, "rms_radius_Å": 1.7, "without_that_electron_it_is_a": "triplet"}}, "breaking": {"a_threshold_is": "The least energy that an electron has to bring, for two parts at rest in their lowest forms. An ion can appear later than that, since no barrier or rate of breaking is calculated, and attachment happens only at the molecule's resonances, which aren't calculated either. A negative threshold means that the step gives out energy. To break a bond into neutrals or an ion pair, an electron usually has to excite the molecule first, which can take several eV more than the energy given. Only the breaks that are listed were calculated, and another, such as one within a ligand or the loss of H2 or HX, may need less.", "breaks": [{"parts": [{"species": "MoCl2(NMe2)", "name": "dichloro(dimethylamido)molybdenum", "spins": {"MoCl2(NMe2)": "quartet", "MoCl2(NMe2)⁺": "triplet", "MoCl2(NMe2)⁻": "quintet"}, "in_ωB97M-V_eV": {"adiabatic ionisation energy": 7.73, "adiabatic electron affinity": 1.4}}, {"species": "Cl", "name": "chlorine atom", "spins": {"Cl": "doublet", "Cl⁺": "triplet", "Cl⁻": "singlet"}, "in_ωB97M-V_eV": {"adiabatic ionisation energy": 12.99, "adiabatic electron affinity": 3.59}}], "thresholds": [{"bond dissociation energy at 0 K": "MoCl3(NMe2) → MoCl2(NMe2) + Cl", "eV": {"ωB97M-V": 3.38, "PBE0-D3(BJ)": 3.43, "r²SCAN-D4": 3.62, "B2GP-PLYP-D3(BJ)": 3.52, "CCSD(T)": 3.39}, "agreement": "They agree on its sign, and span 0.24 eV (7% of ωB97M-V's).", "of_which_eV": {"zero-point": -0.04, "spin–orbit": -0.04}}, {"dissociative ionisation": "e⁻ + MoCl3(NMe2) → MoCl2(NMe2)⁺ + Cl + 2 e⁻", "eV": {"ωB97M-V": 11.11, "PBE0-D3(BJ)": 11.05, "r²SCAN-D4": 11.07, "B2GP-PLYP-D3(BJ)": 11.18, "CCSD(T)": 11.04}, "agreement": "They agree on its sign, and span 0.14 eV (1% of ωB97M-V's).", "of_which_eV": {"zero-point": -0.03, "spin–orbit": -0.04}, "dissociation_energy_of_MoCl3(NMe2)⁺_into_these_in_ωB97M-V_eV": 3.47}, {"dissociative ionisation": "e⁻ + MoCl3(NMe2) → MoCl2(NMe2) + Cl⁺ + 2 e⁻", "eV": {"ωB97M-V": 16.37, "PBE0-D3(BJ)": 16.4, "r²SCAN-D4": 16.65, "B2GP-PLYP-D3(BJ)": 16.4, "CCSD(T)": 16.29}, "agreement": "They agree on its sign, and span 0.36 eV (2% of ωB97M-V's).", "of_which_eV": {"zero-point": -0.04, "spin–orbit": -0.01}, "dissociation_energy_of_MoCl3(NMe2)⁺_into_these_in_ωB97M-V_eV": 8.73}, {"dissociative attachment": "e⁻ + MoCl3(NMe2) → MoCl2(NMe2)⁻ + Cl", "eV": {"ωB97M-V": 1.98, "PBE0-D3(BJ)": 2.16, "r²SCAN-D4": 2.41, "B2GP-PLYP-D3(BJ)": 2.31, "CCSD(T)": 2.09}, "agreement": "They agree on its sign, and span 0.43 eV (22% of ωB97M-V's).", "of_which_eV": {"zero-point": -0.1, "spin–orbit": -0.04}, "dissociation_energy_of_MoCl3(NMe2)⁻_into_these_in_ωB97M-V_eV": 4.25}, {"dissociative attachment": "e⁻ + MoCl3(NMe2) → MoCl2(NMe2) + Cl⁻", "eV": {"ωB97M-V": -0.21, "PBE0-D3(BJ)": -0.09, "r²SCAN-D4": 0.05, "B2GP-PLYP-D3(BJ)": 0.01, "CCSD(T)": -0.13}, "agreement": "They leave its sign open, as one is within 0.05 eV of zero, and span 0.26 eV (124% of ωB97M-V's).", "of_which_eV": {"zero-point": -0.04, "spin–orbit": 0.0}, "dissociation_energy_of_MoCl3(NMe2)⁻_into_these_in_ωB97M-V_eV": 2.06}, {"ion pair": "e⁻ + MoCl3(NMe2) → MoCl2(NMe2)⁺ + Cl⁻ + e⁻", "eV": {"ωB97M-V": 7.52, "PBE0-D3(BJ)": 7.53, "r²SCAN-D4": 7.5, "B2GP-PLYP-D3(BJ)": 7.67, "CCSD(T)": 7.52}, "agreement": "They agree on its sign, and span 0.17 eV (2% of ωB97M-V's).", "of_which_eV": {"zero-point": -0.03, "spin–orbit": 0.0}}]}, {"parts": [{"species": "MoCl3", "name": "molybdenum trichloride", "spins": {"MoCl3": "quartet", "MoCl3⁺": "triplet", "MoCl3⁻": "quintet"}, "in_ωB97M-V_eV": {"adiabatic ionisation energy": 9.11, "adiabatic electron affinity": 2.52}}, {"species": "NMe2", "name": "dimethylaminyl radical", "spins": {"NMe2": "doublet", "NMe2⁺": "singlet", "NMe2⁻": "singlet"}, "in_ωB97M-V_eV": {"adiabatic ionisation energy, to NMe2⁺ (rearranged)": 5.76, "adiabatic electron affinity": 0.47}, "notes": ["NMe2⁺ has 1 stretched or broken C–H bond (1.97 Å) and 1 new N–H contact at a bonding distance (1.02 Å).", "In the search's def2-SVP, the lowest form with the neutral's bonds is a triplet 3.2 eV higher, which may not be a minimum."]}], "thresholds": [{"bond dissociation energy at 0 K": "MoCl3(NMe2) → MoCl3 + NMe2", "eV": {"ωB97M-V": 2.76, "PBE0-D3(BJ)": 2.8, "r²SCAN-D4": 2.86, "B2GP-PLYP-D3(BJ)": 3.08, "CCSD(T)": 2.98}, "agreement": "They agree on its sign, and span 0.32 eV (12% of ωB97M-V's).", "of_which_eV": {"zero-point": -0.13, "spin–orbit": 0.0}}, {"dissociative ionisation": "e⁻ + MoCl3(NMe2) → MoCl3⁺ + NMe2 + 2 e⁻", "eV": {"ωB97M-V": 11.87, "PBE0-D3(BJ)": 11.78, "r²SCAN-D4": 11.63, "B2GP-PLYP-D3(BJ)": 11.94, "CCSD(T)": 11.96}, "agreement": "They agree on its sign, and span 0.33 eV (3% of ωB97M-V's).", "of_which_eV": {"zero-point": -0.13, "spin–orbit": -0.01}, "dissociation_energy_of_MoCl3(NMe2)⁺_into_these_in_ωB97M-V_eV": 4.23}, {"dissociative ionisation": "e⁻ + MoCl3(NMe2) → MoCl3 + NMe2⁺ (rearranged) + 2 e⁻", "eV": {"ωB97M-V": 8.52, "PBE0-D3(BJ)": 8.69, "r²SCAN-D4": 8.85, "B2GP-PLYP-D3(BJ)": 8.81, "CCSD(T)": 8.71}, "agreement": "They agree on its sign, and span 0.33 eV (4% of ωB97M-V's).", "of_which_eV": {"zero-point": 0.02, "spin–orbit": 0.0}, "dissociation_energy_of_MoCl3(NMe2)⁺_into_these_in_ωB97M-V_eV": 0.88}, {"dissociative attachment": "e⁻ + MoCl3(NMe2) → MoCl3⁻ + NMe2", "eV": {"ωB97M-V": 0.25, "PBE0-D3(BJ)": 0.41, "r²SCAN-D4": 0.55, "B2GP-PLYP-D3(BJ)": 0.68, "CCSD(T)": 0.49}, "agreement": "They agree on its sign, and span 0.43 eV (172% of ωB97M-V's).", "of_which_eV": {"zero-point": -0.16, "spin–orbit": 0.0}, "dissociation_energy_of_MoCl3(NMe2)⁻_into_these_in_ωB97M-V_eV": 2.51}, {"dissociative attachment": "e⁻ + MoCl3(NMe2) → MoCl3 + NMe2⁻", "eV": {"ωB97M-V": 2.3, "PBE0-D3(BJ)": 2.4, "r²SCAN-D4": 2.46, "B2GP-PLYP-D3(BJ)": 2.62, "CCSD(T)": 2.47}, "agreement": "They agree on its sign, and span 0.32 eV (14% of ωB97M-V's).", "of_which_eV": {"zero-point": -0.21, "spin–orbit": 0.0}, "dissociation_energy_of_MoCl3(NMe2)⁻_into_these_in_ωB97M-V_eV": 4.57}, {"ion pair": "e⁻ + MoCl3(NMe2) → MoCl3⁻ + NMe2⁺ (rearranged) + e⁻", "eV": {"ωB97M-V": 6.0, "PBE0-D3(BJ)": 6.3, "r²SCAN-D4": 6.54, "B2GP-PLYP-D3(BJ)": 6.42, "CCSD(T)": 6.23}, "agreement": "They agree on its sign, and span 0.54 eV (9% of ωB97M-V's).", "of_which_eV": {"zero-point": -0.01, "spin–orbit": 0.0}}]}], "notes": ["In ωB97M-V the lowest dissociative ionisation here is e⁻ + MoCl3(NMe2) → MoCl3 + NMe2⁺ (rearranged) + 2 e⁻, at 8.52 eV. It's the lowest in the other methods too.", "Of the thresholds given, the lowest whose ion keeps its own bonds is e⁻ + MoCl3(NMe2) → MoCl2(NMe2)⁺ + Cl + 2 e⁻, at 11.11 eV.", "In ωB97M-V the lowest dissociative attachment here is e⁻ + MoCl3(NMe2) → MoCl2(NMe2) + Cl⁻, at -0.21 eV. It's the lowest in the other methods too."]}, "structures": [{"species": "MoCl3(NMe2)", "spin": "triplet", "⟨S²⟩_in_ωB97M-V": 2.01, "spins_relaxed": ["singlet", "triplet"], "electronic_energies_of_other_low_spins_over_this_one_eV": {"singlet": {"ωB97M-V": 0.26, "PBE0-D3(BJ)": 0.28, "r²SCAN-D4": 0.32, "B2GP-PLYP-D3(BJ)": 0.28, "note": "This is a mixture of spins (⟨S²⟩ is 0.86 in ωB97M-V), so the pure singlet's gap may differ much. It's probably about twice as large."}}, "in_ωB97X-D3(BJ)": {"parts": [{"part": "Mo", "count": 1, "Hirshfeld_charge_e": 0.61, "Hirshfeld_spin": 1.58}, {"part": "Cl", "count": 2, "distances_Å": {"Mo–Cl": 2.269}, "Hirshfeld_charge_e": -0.23, "Hirshfeld_spin": 0.1}, {"part": "Cl", "count": 1, "distances_Å": {"Mo–Cl": 2.263}, "Hirshfeld_charge_e": -0.22, "Hirshfeld_spin": 0.17}, {"part": "NMe2", "count": 1, "distances_Å": {"Mo–N": 1.86}, "Hirshfeld_charge_e": 0.07, "Hirshfeld_spin": 0.06}], "angles_degrees": {"Cl–Mo–Cl": [103, 122], "Cl–Mo–N": [104, 111]}, "zero_point_energy_eV": 2.348, "atoms_Å": "Mo 0.000 0.000 0.000; Cl -0.750 0.440 -2.096; Cl -0.067 2.025 1.006; Cl 2.123 -0.693 0.404; C -1.328 -2.378 0.461; N -1.231 -1.012 0.959; C -2.085 -0.675 2.085; H -0.639 -2.522 -0.393; H -2.348 -2.597 0.104; H -1.043 -3.103 1.242; H -1.929 0.371 2.370; H -1.850 -1.323 2.947; H -3.145 -0.822 1.814"}}, {"species": "MoCl3(NMe2)⁺", "spin": "doublet", "⟨S²⟩_in_ωB97M-V": 0.77, "spins_relaxed": ["doublet", "quartet"], "starts_relaxed": {"by the learned potential": 24, "by DFT": 3}, "in_ωB97X-D3(BJ)": {"parts": [{"part": "Mo", "count": 1, "Hirshfeld_charge_e": 0.77, "Hirshfeld_spin": 0.83}, {"part": "Cl", "count": 2, "distances_Å": {"Mo–Cl": 2.194}, "Hirshfeld_charge_e": -0.04, "Hirshfeld_spin": 0.06}, {"part": "Cl", "count": 1, "distances_Å": {"Mo–Cl": 2.178}, "Hirshfeld_charge_e": -0.01, "Hirshfeld_spin": 0.09}, {"part": "NMe2", "count": 1, "distances_Å": {"Mo–N": 1.822}, "Hirshfeld_charge_e": 0.33, "Hirshfeld_spin": -0.04}], "angles_degrees": {"Cl–Mo–Cl": [110, 117], "Cl–Mo–N": [104, 112]}, "zero_point_energy_eV": 2.376, "atoms_Å": "Mo 0.000 0.000 0.000; Cl -1.183 -0.346 -1.815; Cl -0.039 2.113 0.523; Cl 2.071 -0.724 -0.028; C -0.834 -2.469 1.005; N -0.815 -1.025 1.267; C -1.456 -0.586 2.509; H -0.332 -2.701 0.053; H -1.878 -2.812 0.947; H -0.305 -2.990 1.819; H -1.391 0.504 2.610; H -0.951 -1.068 3.360; H -2.513 -0.894 2.492"}}, {"species": "MoCl3(NMe2)⁻", "spin": "quartet", "⟨S²⟩_in_ωB97M-V": 3.77, "spins_relaxed": ["doublet", "quartet"], "electronic_energies_of_other_low_spins_over_this_one_eV": {"doublet": {"ωB97M-V": 0.46, "PBE0-D3(BJ)": 0.57, "r²SCAN-D4": 0.62, "B2GP-PLYP-D3(BJ)": 0.52}}, "starts_relaxed": {"by the learned potential": 40, "by DFT": 5}, "in_ωB97X-D3(BJ)": {"parts": [{"part": "Mo", "count": 1, "Hirshfeld_charge_e": 0.46, "Hirshfeld_spin": 2.53}, {"part": "Cl", "count": 1, "distances_Å": {"Mo–Cl": 2.35}, "Hirshfeld_charge_e": -0.38, "Hirshfeld_spin": 0.11}, {"part": "Cl", "count": 2, "distances_Å": {"Mo–Cl": 2.412}, "Hirshfeld_charge_e": -0.4, "Hirshfeld_spin": 0.13}, {"part": "NMe2", "count": 1, "distances_Å": {"Mo–N": 1.942}, "Hirshfeld_charge_e": -0.27, "Hirshfeld_spin": 0.09}], "angles_degrees": {"Cl–Mo–Cl": [97, 145], "Cl–Mo–N": [99, 126]}, "zero_point_energy_eV": 2.323, "atoms_Å": "Mo 0.000 0.000 0.000; Cl -0.561 1.015 -2.044; Cl -0.315 1.951 1.382; Cl 1.629 -1.542 -0.888; C -1.159 -2.685 0.688; N -1.089 -1.265 0.992; C -2.228 -0.851 1.796; H -0.288 -2.996 0.100; H -2.078 -2.932 0.116; H -1.184 -3.277 1.624; H -2.165 0.217 2.033; H -2.256 -1.421 2.747; H -3.186 -1.041 1.269"}}], "notes_on_the_results": {"doubts": ["CCSD(T) is unsure, since its triples move it by 0.62 eV for e⁻ + MoCl3(NMe2) → MoCl3⁻ + NMe2.", "In the reference determinant of B2GP-PLYP-D3(BJ), MoCl3(NMe2)⁺ is a mixture of spins (⟨S²⟩ is 1.00, against 0.75 for a pure doublet), which makes B2GP-PLYP-D3(BJ) less sure.", "In the reference determinant of B2GP-PLYP-D3(BJ), MoCl2(NMe2)⁺ is a mixture of spins (⟨S²⟩ is 2.26, against 2.00 for a pure triplet), which makes B2GP-PLYP-D3(BJ) less sure.", "In the reference determinant of B2GP-PLYP-D3(BJ), MoCl3(NMe2)⁺ at the neutral's structure is a mixture of spins (⟨S²⟩ is 1.16, against 0.75 for a pure doublet), which makes B2GP-PLYP-D3(BJ) less sure."]}, "run_times": ["ωB97X-D3(BJ) relaxations of a neutral species, with its vibrations, and its single points in four functionals and with spin–orbit coupling, and its ions at that structure, its Hartree–Fock orbitals and its dipole in small fields, in PySCF, 2 runs (12 to 13 atoms): 1,686 to 2,224 s each on 8 vCPUs (AMD EPYC, Intel Xeon).", "CCSD(T) in a quadruple-zeta basis, in PySCF, 12 runs (12 to 13 atoms): 2,373 to 19,430 s each on 32 vCPUs (AMD EPYC, Intel Xeon).", "search over the ions' shapes, conformers and spins, with the learned potential OrbMol-v2, 4 runs (4 to 13 atoms): 19 to 96 s each on 4 vCPUs (AMD EPYC, Intel Xeon).", "ωB97X-D3(BJ) relaxations of a cation, with its vibrations, and its single points in four functionals and with spin–orbit coupling, in PySCF, 2 runs (12 to 13 atoms): 969 to 2,893 s each on 8 vCPUs (AMD EPYC).", "ωB97X-D3(BJ) relaxations of an anion, with its vibrations, and its single points in four functionals and with spin–orbit coupling, in PySCF, 2 runs (12 to 13 atoms): 2,009 to 2,909 s each on 8 vCPUs (AMD EPYC).", "search over shapes, conformers and spins, with the learned potential OrbMol-v2 (12 atoms): 33 s on 4 vCPUs (AMD EPYC).", "ωB97X-D3(BJ) relaxations of a neutral species, with its vibrations, and its single points in four functionals and with spin–orbit coupling, and its ions at that structure, its Hartree–Fock orbitals and its dipole in small fields, in PySCF, 3 runs (1 to 9 atoms): 20 to 894 s each on 4 vCPUs (AMD EPYC).", "CCSD(T) in a quadruple-zeta basis, in PySCF, 6 runs (1 to 9 atoms): 6 to 250 s each on 4 vCPUs (AMD EPYC, Intel Xeon).", "ωB97X-D3(BJ) relaxations of a cation, with its vibrations, and its single points in four functionals and with spin–orbit coupling, in PySCF, 3 runs (1 to 9 atoms): 14 to 843 s each on 4 vCPUs (AMD EPYC, Intel Xeon).", "ωB97X-D3(BJ) relaxations of an anion, with its vibrations, and its single points in four functionals and with spin–orbit coupling, in PySCF, 3 runs (1 to 9 atoms): 13 to 785 s each on 4 vCPUs (AMD EPYC).", "CCSD(T) in a quadruple-zeta basis, in PySCF, 6 runs (4 atoms): 510 to 1,025 s each on 16 vCPUs (AMD EPYC, Intel Xeon)."]}